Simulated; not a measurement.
{"formula": "Ce2Ni2Zn", "space_group": "Immm", "property": "electric field gradients and quadrupole couplings", "method": {"name": "r²SCAN", "program": "our DFT code", "known_error": "In our tests on 74 crystals, none a known magnet or with a U, 83 quadrupole couplings lay typically 10% from the measured ones, but small ones can be far off, and in four salts with nearly degenerate d orbitals Fe's Mössbauer splittings were mostly 1.6 to 3 times too large."}, "notes": ["The gradients are for atoms at rest. Vzz is the tensor's principal value of largest size. A coupling is the size of eQVzz/h, for the isotope's tabulated quadrupole moment Q (Stone, IAEA, INDC(NDS)-0833, 2021).", "Spin–orbit coupling is left out, which can move the gradients at and beside Ce. In our tests it moved some heavy elements' by next to nothing, and Bi's in Bi₂Se₃ by over half.", "The gradient at Ni is less sure than the known error says. In our repeats of gradients over 0.3 × 10²¹ V/m² that passed our other checks, our DFT code's and VASP's sizes differed by over a quarter at 17 of 48 sites of Ni and 12 of 44 of Ir, against 4% of all others.", "The gradients are those of the magnetic state, whose order, uneven filling of the orbitals or slight distortion can give a site a gradient or an asymmetry that the structure's symmetry forbids. Where it makes a site's atoms differ, the largest is given. An NQR line leaves out the hyperfine field of that order, which would split it.", "The remaining notes are on the crystal's structure and ground state.", "r²SCAN leaves the 4f electron of trivalent Ce at the Fermi level, which can make an insulator a metal. A partly filled 4f shell has several states in r²SCAN, and a calculation can end in one that is up to 0.1 eV per atom above the lowest.", "r²SCAN can give a metal moments that are too large, or that the real one lacks, and can choose the wrong order."], "caution": "Some of these results are doubtful; see the notes after them.", "structure": {"cell": {"a": 4.4, "b": 5.407, "c": 7.844}, "sites": [["Ce", "4i", 0, 0, 0.2994], ["Ni", "4g", 0, 0.2586, 0], ["Zn", "2b", 0, 0.5, 0.5]], "relaxed_in": "r²SCAN", "starting_structure": "a calculated one from the Materials Project"}, "values": {"sites": {"Ce": {"Vzz_1e21_V_per_m2": null}, "Ni": {"Vzz_1e21_V_per_m2": 8.78, "asymmetry": 0.1, "isotope": "61Ni", "quadrupole_coupling_size_MHz": 34.4, "highest_NQR_line_MHz": 17.2}, "Zn": {"Vzz_1e21_V_per_m2": 5.77, "asymmetry": 0.7, "Vzz_axis": "along c", "isotope": "67Zn", "quadrupole_coupling_size_MHz": 17.0, "highest_NQR_line_MHz": 4.73}}}, "ground_state": {"method": "r²SCAN", "program": "our DFT code", "energy_above_hull_meV_per_atom": 71, "magnetic_order": "antiferromagnetic"}, "notes_on_the_results": {"notes": ["In 10²¹ V/m², Vzz comes out as −9.13 (asymmetry 0.72) at Ce. That isn't given as a value, since the f shell may be partly filled, and this calculation can't be relied on for which of its orbitals are filled.", "At Ni, a coarser mesh of k-points may change the gradient by up to a quarter, or by 0.04 × 10²¹ V/m² where it is small."]}, "run_times": {"this_property": ["Our DFT code, r²SCAN single point with electric field gradients, 2 runs (10 atoms, spin-polarised): 3.3 min (960 k-points) and 6.8 min (2,304 k-points) on 16 vCPUs (AMD EPYC)."]}}